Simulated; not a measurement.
{"material": "amorphous SiO₂/largely crystalline HfO₂ with an oxide layer of 75% P and 25% Ta", "family": "dipole layers between amorphous silica and largely crystalline hafnia", "design": {"dopant": "Ta", "codopant": "P", "share": 75}, "added_cations_1e14_per_cm2": {"P": 5.44, "Ta": 1.81}, "method": "Learned potentials made this structure. NEP89 quenched the two films, and PET-MAD relaxed them, and then, with every mass set to 25 u, melted the middle of the stack at 5000 K, held it at 3200 K for 4.5 ps, cooled it to 1400 K in 9 ps and then to 100 K, and relaxed it. r²SCAN at 500 eV (PAW, Γ point, dipole correction) then relaxed it for up to 12 steps, towards 0.12 eV/Å. Atoms tagged 0 stayed where the potentials put them, and those tagged 2 moved as one body. The undoped stacks' and crystalline oxides' values were calculated beforehand in the DFT code, with the same PAW files. A threshold shift is the vacuum step of a blank, which is the same stack with a layer of HfO₂, less this stack's. In trials with P alone, no chain of bonds joined the silica to the hafnia in 3 of 16 cells. The shift of such a cell is that of two separate faces with the oxide between them, and not of a bonded gate stack.", "check_against_measurements": "This method missed its check: for six elements, differences between mean shifts were 0.32 V off, where 0.25 was allowed and predicting no change gives 0.44. That supports a large change's direction, and not its size. The other quantities are unchecked.", "limits": "There is no silicon channel, gate metal or fixed charge, and the layer was put at the interface by hand. The potentials have no explicit long-range electrostatics. PET-MAD's energies favour large dipoles more than r²SCAN's do, so it probably exaggerates differences between layers. The slab's free faces can set its gap. The melt's height is fixed by an assumed volume for each oxide, which the added thickness mostly repeats.", "note": "This is one small glass. Its step scatters from glass to glass by 0.6 to 1.2 V, depending on the layer, so only the mean of many is a prediction. A state's shares are as the DFT code divides it among the atoms, and another division would give other shares.", "zero_of_the_shifts": "The blank only adds HfO₂ to HfO₂, which should shift nothing, yet its vacuum step lies 0.26 ± 0.05 V from that of the stack with no layer, for an unknown cause. So the zero of these shifts is unsure by about that much, and those from the blank were mostly more negative than the measured ones.", "r2SCAN": {"vacuum_step_hafnia_less_silica_eV": 0.481, "slab_gap_eV": 3.172, "highest_filled_state_shares": {"O": 0.95, "Si": 0.0, "Hf": 0.05, "P": 0.0, "Ta": 0.0}, "lowest_empty_state_shares": {"O": 0.59, "Si": 0.08, "Hf": 0.0, "P": 0.33, "Ta": 0.0}, "threshold_shift_V": -2.107, "largest_force_left_eV_per_angstrom": 0.112, "dopants": {"P": {"effective_coordination_number": 3.67, "oxygen_bond_angstrom": 1.524, "share_of_its_oxygens_on_Si": 0.24, "share_of_its_oxygens_on_Hf": 0.38}, "Ta": {"effective_coordination_number": 4.24, "oxygen_bond_angstrom": 1.902, "share_of_its_oxygens_on_Si": 0.12, "share_of_its_oxygens_on_Hf": 0.62}}, "Si_O_Si_bridges": 45, "oxygens_on_one_Si": 6, "O_O_bonds": 0}, "structure_from_the_learned_potentials": {"cell_angstrom": [10.5, 10.5, 30.0], "elements": "O Si O O O O O O O O O O O Si Si Si O O Si Si O O O O Si Si O Si Si O Si O Si O O O O Si O Si Si O O O Si O O O O O Si O O O O O O O Si O Si O Si O O Si Si Si Si O O O O Hf O O O Hf O O O Hf O O Hf O O Hf Hf O O Hf O O O O Hf O O O O Hf Hf O Hf O Hf Hf O Hf O O O Hf O O Hf O O Hf O O O Hf Hf O Hf O O O O Hf Hf O O Hf O O O O O Hf O O O P P O P O O O Ta O P P O P O O O O O O O O O O O Ta O O", "tags": "1001100011101111001100100000111001101100011111010110100111100001110011001211212221112211222111111221212222212112122211212211211122122112211122211111111111111111111111111111", "positions_angstrom": [[7.464, 8.99, 11.801], [8.002, 7.991, 5.964], [7.133, 3.147, 7.334], [8.013, 6.466, 9.381], [1.243, 6.78, 10.444], [8.863, 3.274, 5.427], [6.727, 7.056, 5.577], [1.797, 2.548, 8.414], [10.022, 7.86, 12.199], [4.416, 5.47, 12.826], [3.478, 7.837, 9.874], [3.029, 1.208, 6.5], [9.661, 10.42, 11.824], [6.156, 9.974, 11.944], [9.389, 3.588, 11.701], [3.398, 6.442, 13.638], [7.755, 9.486, 5.302], [6.931, 1.698, 5.078], [4.693, 4.878, 11.337], [4.948, 8.952, 14.677], [6.109, 5.636, 7.71], [7.339, 0.576, 7.438], [10.283, 3.163, 10.415], [2.779, 5.827, 8.315], [5.842, 5.8, 6.123], [6.678, 1.872, 8.205], [9.803, 2.257, 7.882], [6.895, 0.259, 5.879], [4.642, 8.858, 9.372], [2.132, 7.094, 12.847], [1.101, 7.724, 11.76], [10.271, 7.116, 8.095], [10.006, 3.238, 6.564], [1.524, 9.281, 11.41], [5.223, 3.33, 11.372], [5.298, 10.439, 5.882], [5.799, 5.666, 10.439], [6.567, 2.426, 11.224], [10.113, 4.796, 7.01], [2.876, 5.554, 6.716], [8.895, 7.682, 8.753], [7.002, 2.013, 9.731], [7.824, 3.352, 11.636], [5.172, 9.729, 10.656], [9.026, 8.954, 11.477], [3.769, 0.951, 12.474], [8.03, 8.326, 7.548], [3.274, 5.147, 10.623], [1.516, 6.285, 6.13], [5.832, 8.619, 15.971], [0.666, 0.137, 11.291], [4.183, 9.732, 8.047], [6.548, 1.045, 12.029], [0.881, 2.665, 5.915], [4.234, 6.1, 5.992], [9.241, 8.767, 9.879], [4.352, 7.556, 14.203], [5.639, 9.61, 13.41], [2.69, 6.415, 9.791], [3.01, 3.944, 6.522], [10.464, 6.344, 6.671], [6.355, 4.455, 5.307], [4.367, 0.51, 7.085], [9.528, 5.156, 12.334], [0.615, 0.768, 9.808], [6.41, 6.376, 9.12], [2.219, 2.569, 6.834], [7.271, 3.165, 5.722], [0.359, 2.22, 9.136], [5.849, 7.88, 8.959], [9.401, 7.14, 5.665], [5.075, 1.674, 7.988], [7.48, 9.988, 21.013], [9.186, 10.071, 24.494], [9.737, 6.691, 18.803], [9.932, 9.995, 19.594], [5.686, 8.607, 23.101], [9.217, 5.953, 20.845], [2.186, 0.83, 22.914], [2.186, 3.356, 23.103], [7.436, 0.864, 24.87], [8.985, 0.776, 20.853], [1.954, 3.542, 15.766], [5.679, 4.399, 19.297], [7.435, 7.489, 23.391], [3.934, 6.115, 24.862], [8.71, 4.394, 17.878], [4.045, 3.271, 19.663], [2.186, 10.072, 24.496], [3.937, 8.923, 24.922], [9.184, 0.825, 22.911], [5.824, 0.451, 20.755], [7.339, 2.096, 21.192], [0.125, 1.935, 17.597], [4.072, 9.965, 21.063], [7.432, 7.096, 21.259], [9.502, 0.32, 17.764], [3.936, 0.865, 24.866], [2.186, 8.606, 23.103], [5.466, 7.154, 18.978], [5.686, 6.082, 22.909], [2.123, 5.57, 20.68], [3.936, 2.24, 23.395], [9.186, 3.35, 23.106], [5.686, 4.824, 24.491], [7.433, 3.675, 24.921], [3.934, 7.491, 23.393], [1.946, 2.515, 17.584], [7.435, 8.923, 24.918], [3.834, 8.504, 19.637], [3.985, 2.016, 21.29], [0.437, 3.672, 24.921], [7.758, 4.7, 20.509], [5.687, 10.074, 24.494], [9.187, 8.602, 23.103], [0.433, 6.113, 24.871], [7.412, 3.283, 19.113], [4.086, 7.265, 21.215], [9.189, 6.074, 22.91], [2.305, 0.717, 20.855], [2.18, 6.079, 22.912], [3.936, 3.674, 24.92], [0.33, 4.803, 20.92], [0.548, 8.25, 19.44], [0.435, 7.485, 23.396], [5.65, 1.796, 19.072], [5.779, 5.976, 20.677], [2.005, 9.514, 19.869], [0.436, 8.922, 24.922], [7.435, 6.116, 24.862], [5.51, 9.608, 19.013], [2.185, 4.823, 24.494], [7.435, 2.238, 23.396], [0.263, 7.457, 21.241], [3.924, 4.743, 21.046], [0.436, 2.237, 23.395], [5.686, 3.357, 23.1], [2.745, 1.574, 19.146], [5.385, 0.685, 16.695], [0.451, 1.564, 21.243], [5.688, 0.831, 22.914], [9.186, 4.822, 24.494], [0.434, 0.862, 24.866], [9.774, 10.165, 15.681], [8.482, 1.55, 19.005], [2.723, 9.791, 16.27], [9.774, 4.601, 13.804], [6.694, 2.843, 17.163], [2.67, 1.888, 12.606], [3.233, 8.948, 17.398], [1.53, 8.966, 15.451], [9.802, 3.096, 13.287], [9.164, 5.958, 17.098], [2.207, 7.038, 19.301], [1.568, 4.956, 15.479], [0.029, 8.883, 15.978], [0.719, 5.544, 16.575], [5.468, 1.962, 17.407], [0.752, 5.007, 14.103], [2.216, 0.668, 16.56], [8.918, 4.982, 14.956], [0.266, 9.012, 17.511], [1.276, 1.306, 12.289], [2.801, 5.767, 15.034], [7.915, 9.502, 17.754], [7.557, 6.85, 17.227], [2.631, 3.304, 12.928], [2.311, 4.12, 19.027], [3.689, 9.906, 15.067], [6.442, 8.456, 17.735], [9.867, 7.578, 15.656], [4.18, 2.844, 17.426]]}, "structure_after_r2SCAN": {"cell_angstrom": [10.5, 10.5, 30.0], "elements": "O Si O O O O O O O O O O O Si Si Si O O Si Si O O O O Si Si O Si Si O Si O Si O O O O Si O Si Si O O O Si O O O O O Si O O O O O O O Si O Si O Si O O Si Si Si Si O O O O Hf O O O Hf O O O Hf O O Hf O O Hf Hf O O Hf O O O O Hf O O O O Hf Hf O Hf O Hf Hf O Hf O O O Hf O O Hf O O Hf O O O Hf Hf O Hf O O O O Hf Hf O O Hf O O O O O Hf O O O P P O P O O O Ta O P P O P O O O O O O O O O O O Ta O O", "tags": "1001100011101111001100100000111001101100011111010110100111100001110011001211212221112211222111111221212222212112122211212211211122122112211122211111111111111111111111111111", "positions_angstrom": [[7.515, 8.992, 11.726], [8.002, 7.991, 5.964], [7.133, 3.147, 7.334], [8.021, 6.465, 9.372], [1.275, 6.778, 10.427], [8.863, 3.274, 5.427], [6.727, 7.056, 5.577], [1.797, 2.548, 8.414], [10.082, 7.873, 12.18], [4.466, 5.466, 12.8], [3.526, 7.823, 9.873], [3.029, 1.208, 6.5], [9.716, 10.424, 11.812], [6.23, 9.997, 11.901], [9.458, 3.602, 11.691], [3.488, 6.488, 13.599], [7.755, 9.486, 5.302], [6.931, 1.698, 5.078], [4.724, 4.87, 11.326], [5.067, 8.981, 14.615], [6.109, 5.636, 7.71], [7.339, 0.576, 7.438], [10.326, 3.164, 10.394], [2.779, 5.827, 8.315], [5.842, 5.8, 6.123], [6.678, 1.872, 8.205], [9.803, 2.257, 7.882], [6.895, 0.259, 5.879], [4.671, 8.861, 9.368], [2.218, 7.115, 12.791], [1.157, 7.735, 11.739], [10.271, 7.116, 8.095], [10.006, 3.238, 6.564], [1.572, 9.286, 11.362], [5.287, 3.337, 11.343], [5.298, 10.439, 5.882], [5.812, 5.677, 10.422], [6.638, 2.453, 11.209], [10.113, 4.796, 7.01], [2.876, 5.554, 6.716], [8.895, 7.682, 8.753], [7.049, 2.041, 9.708], [7.891, 3.383, 11.61], [5.225, 9.747, 10.623], [9.083, 8.961, 11.461], [3.846, 0.922, 12.386], [8.03, 8.326, 7.548], [3.308, 5.127, 10.6], [1.516, 6.285, 6.13], [5.954, 8.61, 15.878], [0.717, 0.143, 11.273], [4.183, 9.732, 8.047], [6.645, 1.059, 11.975], [0.881, 2.665, 5.915], [4.234, 6.1, 5.992], [9.283, 8.767, 9.859], [4.482, 7.609, 14.054], [5.78, 9.672, 13.381], [2.723, 6.408, 9.796], [3.01, 3.944, 6.522], [10.464, 6.344, 6.671], [6.355, 4.455, 5.307], [4.367, 0.51, 7.085], [9.635, 5.166, 12.293], [0.625, 0.756, 9.782], [6.419, 6.386, 9.114], [2.219, 2.569, 6.834], [7.271, 3.165, 5.722], [0.364, 2.211, 9.13], [5.874, 7.892, 8.928], [9.401, 7.14, 5.665], [5.075, 1.674, 7.988], [7.634, 10.005, 20.868], [9.346, 10.066, 24.364], [9.866, 6.719, 18.691], [10.117, 10.029, 19.458], [5.846, 8.603, 22.97], [9.374, 5.952, 20.722], [2.346, 0.826, 22.784], [2.347, 3.351, 22.972], [7.596, 0.86, 24.74], [9.143, 0.79, 20.721], [2.149, 3.557, 15.636], [5.826, 4.408, 19.174], [7.595, 7.484, 23.26], [4.094, 6.11, 24.732], [8.849, 4.397, 17.772], [4.19, 3.28, 19.532], [2.346, 10.068, 24.365], [4.097, 8.918, 24.792], [9.344, 0.82, 22.781], [5.968, 0.456, 20.643], [7.487, 2.104, 21.039], [0.272, 1.946, 17.426], [4.221, 9.953, 20.954], [7.586, 7.094, 21.123], [9.652, 0.331, 17.637], [4.096, 0.86, 24.735], [2.346, 8.601, 22.973], [5.638, 7.167, 18.875], [5.847, 6.077, 22.779], [2.281, 5.585, 20.568], [4.096, 2.235, 23.265], [9.346, 3.346, 22.976], [5.846, 4.819, 24.361], [7.593, 3.67, 24.79], [4.094, 7.486, 23.262], [2.088, 2.531, 17.478], [7.595, 8.918, 24.787], [3.979, 8.501, 19.538], [4.147, 2.005, 21.15], [0.597, 3.667, 24.79], [7.914, 4.698, 20.388], [5.847, 10.069, 24.364], [9.348, 8.597, 22.972], [0.593, 6.108, 24.74], [7.546, 3.281, 19.007], [4.228, 7.247, 21.086], [9.349, 6.07, 22.779], [2.46, 0.716, 20.733], [2.34, 6.074, 22.782], [4.096, 3.669, 24.79], [0.491, 4.809, 20.771], [0.705, 8.258, 19.321], [0.595, 7.481, 23.266], [5.796, 1.802, 18.932], [5.942, 5.967, 20.567], [2.161, 9.522, 19.737], [0.596, 8.917, 24.792], [7.595, 6.111, 24.732], [5.633, 9.628, 18.883], [2.346, 4.818, 24.363], [7.595, 2.233, 23.266], [0.419, 7.462, 21.109], [4.069, 4.731, 20.92], [0.596, 2.232, 23.264], [5.846, 3.352, 22.97], [2.878, 1.583, 19.021], [5.565, 0.697, 16.547], [0.612, 1.568, 21.113], [5.848, 0.826, 22.783], [9.346, 4.818, 24.364], [0.594, 0.858, 24.736], [9.892, 10.143, 15.544], [8.643, 1.56, 18.858], [2.83, 9.791, 16.145], [9.904, 4.612, 13.764], [6.833, 2.867, 17.034], [2.77, 1.88, 12.532], [3.354, 8.935, 17.252], [1.654, 8.968, 15.31], [9.9, 3.104, 13.249], [9.289, 5.971, 17.014], [2.359, 7.048, 19.173], [1.706, 4.963, 15.418], [0.156, 8.872, 15.854], [0.853, 5.516, 16.516], [5.62, 1.971, 17.272], [0.884, 5.004, 14.032], [2.33, 0.665, 16.443], [9.04, 4.989, 14.901], [0.406, 8.999, 17.378], [1.361, 1.313, 12.233], [2.901, 5.847, 14.998], [8.064, 9.502, 17.66], [7.686, 6.855, 17.089], [2.741, 3.299, 12.826], [2.466, 4.13, 18.88], [3.8, 9.932, 14.945], [6.58, 8.474, 17.645], [10.025, 7.554, 15.524], [4.318, 2.826, 17.28]]}, "run_times": ["melt and quench of 2 cells with the learned potential PET-MAD, 64 runs (172 atoms): 2,113 to 5,304 s each on 4 vCPUs (AMD EPYC, Intel Xeon).", "r²SCAN relaxation, 128 runs (172 atoms): 117 to 1,075 s each on 16 vCPUs (AMD EPYC, Intel Xeon).", "HSE06 single point, 4 runs (172 atoms): 440 to 732 s each on 16 vCPUs (AMD EPYC, Intel Xeon)."]}